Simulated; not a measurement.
{"formula": "Ba3Cu2RuO9", "space_group": "P-3m1", "property": "phonon spectrum", "method": {"name": "harmonic phonons by finite displacements in r²SCAN", "program": "The DFT code for the forces and phonopy 4.13 for the interpolation, with our own scripts for the force constants and sums", "known_error": "In our tests on crystals that r²SCAN makes magnetic metals, the highest optical frequency at Γ, without any longitudinal shift, was typically 4% from the measured one and at worst 19% (12 crystals), but it gave a stable ferromagnet (hcp Co) a large imaginary mode in two programs."}, "notes": ["The force constants are from frozen waves at 4 distinct wavevectors, on a superlattice that is at least 11 Å across.", "Its magnetic state has less symmetry than its space group, as has any distortion that comes with it, which can split modes, and where it makes two kinds of one named point, the softer is listed.", "The electrons are smeared by 0.15 eV, which weakens any anomaly that comes from the Fermi surface.", "The sums over the modes are given whether or not the crystal survives to each temperature, and leave out anharmonicity, thermal expansion, the electrons' part and the spins' part.", "The forces are those of its calculated ferrimagnetic order at 0 K.", "The k-points can move a metal's low modes far: in our tests a denser mesh raised one by half in one metal, and made a large imaginary one real in another.", "The spectrum is that of this magnetic state, and weak moments that the real metal lacks could hide an instability.", "An instability that the Fermi surface causes between the calculated wavevectors could be missed, as could a weak one to a uniform strain.", "The Debye temperature is that of a Debye spectrum with the same mean frequency, and can lie far from the usual one, which rests on the sound waves.", "The remaining notes are on the crystal's structure and ground state.", "Without a U, r²SCAN can turn an insulating oxide or halide with moments into a metal.", "r²SCAN can give a metal moments that are too large, or that the real one lacks, and can choose the wrong order."], "caution": "Some of these results are doubtful; see the notes after them.", "values": {"has_imaginary_modes": false, "highest_frequency_cm-1": 601, "optical_frequencies_at_gamma_cm-1": [82, 82, 109, 118, 119, 119, 129, 129, 149, 154, 154, 184, 184, 185, 185, 201, 225, 225, 230, 235, 235, 250, 250, 255, 290, 301, 301, 326, 326, 371, 371, 373, 392, 399, 399, 405, 405, 490, 508, 508, 544, 601], "frequencies_at_zone_boundary_cm-1": {"A": [50, 50, 61, 61, 102, 105, 125, 129, 129, 138, 138, 146, 146, 154, 154, 156, 164, 166, 213, 213, 227, 229, 244, 255, 255, 268, 268, 293, 293, 317, 317, 317, 357, 372, 372, 379, 379, 381, 460, 460, 470, 470, 496, 529, 594], "M": [51, 83, 90, 94, 99, 104, 109, 115, 116, 117, 127, 149, 161, 172, 178, 184, 199, 207, 213, 217, 225, 228, 247, 265, 267, 280, 285, 293, 298, 315, 316, 327, 343, 360, 375, 391, 394, 409, 416, 449, 458, 485, 505, 520, 550], "L": [59, 94, 98, 100, 103, 106, 108, 116, 121, 127, 137, 149, 152, 155, 182, 190, 192, 201, 205, 214, 217, 229, 256, 260, 264, 280, 284, 286, 288, 314, 315, 344, 348, 382, 384, 386, 396, 396, 408, 414, 456, 492, 495, 536, 555]}, "dispersion_cm-1": {"(ζ, 0, 0)": {"ζ = 0": [0, 0, 0, 82, 82, 109, 118, 119, 119, 129, 129, 149, 154, 154, 184, 184, 185, 185, 201, 225, 225, 230, 235, 235, 250, 250, 255, 290, 301, 301, 326, 326, 371, 371, 373, 392, 399, 399, 405, 405, 490, 508, 508, 544, 601], "ζ = 1/4*": [34, 50, 87, 89, 99, 104, 113, 117, 120, 126, 133, 149, 153, 165, 176, 181, 197, 199, 213, 213, 225, 230, 238, 252, 253, 262, 268, 293, 302, 317, 320, 332, 349, 362, 381, 387, 393, 398, 420, 435, 460, 492, 509, 537, 578], "ζ = 1/2": [51, 83, 90, 94, 99, 104, 109, 115, 116, 117, 127, 149, 161, 172, 178, 184, 199, 207, 213, 217, 225, 228, 247, 265, 267, 280, 285, 293, 298, 315, 316, 327, 343, 360, 375, 391, 394, 409, 416, 449, 458, 485, 505, 520, 550]}, "(ζ, ζ, 0)": {"ζ = 0": [0, 0, 0, 82, 82, 109, 118, 119, 119, 129, 129, 149, 154, 154, 184, 184, 185, 185, 201, 225, 225, 230, 235, 235, 250, 250, 255, 290, 301, 301, 326, 326, 371, 371, 373, 392, 399, 399, 405, 405, 490, 508, 508, 544, 601], "ζ = 1/3": [47, 75, 79, 98, 99, 101, 112, 115, 121, 128, 137, 140, 173, 174, 176, 191, 197, 207, 211, 212, 215, 253, 261, 267, 271, 276, 282, 297, 298, 308, 321, 326, 349, 364, 371, 378, 397, 403, 407, 479, 483, 487, 502, 507, 525], "ζ = 1/2": [51, 83, 90, 94, 99, 104, 109, 115, 116, 117, 127, 149, 161, 172, 178, 184, 199, 207, 213, 217, 225, 228, 247, 265, 267, 280, 285, 293, 298, 315, 316, 327, 343, 360, 375, 391, 394, 409, 416, 449, 458, 485, 505, 520, 550]}, "(0, 0, ζ)": {"ζ = 0": [0, 0, 0, 82, 82, 109, 118, 119, 119, 129, 129, 149, 154, 154, 184, 184, 185, 185, 201, 225, 225, 230, 235, 235, 250, 250, 255, 290, 301, 301, 326, 326, 371, 371, 373, 392, 399, 399, 405, 405, 490, 508, 508, 544, 601], "ζ = 1/4*": [30, 30, 66, 75, 75, 109, 121, 124, 124, 132, 132, 148, 152, 152, 168, 168, 173, 182, 215, 219, 219, 228, 246, 246, 251, 258, 258, 301, 301, 301, 319, 319, 365, 372, 372, 385, 385, 389, 429, 429, 493, 496, 496, 537, 597], "ζ = 1/2": [50, 50, 61, 61, 102, 105, 125, 129, 129, 138, 138, 146, 146, 154, 154, 156, 164, 166, 213, 213, 227, 229, 244, 255, 255, 268, 268, 293, 293, 317, 317, 317, 357, 372, 372, 379, 379, 381, 460, 460, 470, 470, 496, 529, 594]}}, "density_of_states": {"bin_width_cm-1": 40, "percent_of_modes": [1, 4, 15, 10, 9, 10, 10, 10, 5, 10, 5, 4, 5, 3, 1, 0]}, "mean_frequency_cm-1": 261, "mean_frequency_by_element_cm-1": {"Ba": 114, "Cu": 196, "Ru": 246, "O": 326}, "debye_temperature_of_the_mean_frequency_K": 501, "widest_gap_cm-1": 0, "zero_point_energy_meV_per_atom": 48.5, "vibrational_free_energy_meV_per_atom": {"50 K": 48, "100 K": 46, "200 K": 33, "298 K": 12, "600 K": -94, "1000 K": -292}, "vibrational_entropy_J_per_K_mol_atoms": {"50 K": 1.9, "100 K": 6.9, "200 K": 17.0, "298 K": 25.0, "600 K": 41.1, "1000 K": 53.5}, "isochoric_heat_capacity_J_per_K_mol_atoms": {"50 K": 4.1, "100 K": 10.7, "200 K": 18.4, "298 K": 21.4, "600 K": 24.0, "1000 K": 24.6}, "isochoric_specific_heat_at_298_K_J_per_g_K": 0.41, "mean_on_site_force_constant_N_per_m": {"Ba": 118, "Cu": 170, "Ru": 461, "O": 113}, "rms_displacement_along_one_axis_at_298_K_Å": null, "rms_displacement_along_one_axis_at_0_K_Å": null, "rms_displacement_by_axis_at_298_K_Å": null}, "structure": {"cell": {"a": 5.627, "c": 6.963}, "sites": [["Ba", "1a", 0, 0, 0], ["Ba", "2d", "1/3", "2/3", 0.3267], ["Cu", "2d", "1/3", "2/3", 0.847], ["Ru", "1b", 0, 0, 0.5], ["O", "3e", 0.5, 0, 0], ["O", "6i", 0.1617, 0.8383, 0.6576]], "relaxed_in": "r²SCAN", "starting_structure": "a calculated one from the Alexandria database"}, "ground_state": {"method": "r²SCAN", "program": "dft", "energy_above_hull_meV_per_atom": 77, "magnetic_order": "ferrimagnetic", "kind_of_order_is_decided_in_this_method": false}, "notes_on_the_results": {"notes": ["No mode is imaginary at the wavevectors that were calculated. Between them the interpolation dips to 46i cm⁻¹ in a few modes, which is probably its own error. Calculated directly at K, where it gave 46i, the lowest mode is 47 cm⁻¹.", "The zone's boundary is listed only where a wave doubles the cell. The softest mode there has 46% of its kinetic energy on Ba, 28% on O, 17% on Ru and 10% on Cu, and moves the atoms mostly perpendicular to c. O moves furthest.", "The spectrum has no gap wider than 6 cm⁻¹.", "The displacements are unsettled and may be far off, and the sums at 50 to 200 K are less sure than the rest, since they rest on the longest waves, which the interpolation makes too soft.", "It's calculated as a metal, without LO–TO splitting, so if the real crystal has a gap, the top of each band of modes may be too low.", "The dispersion's lines are in the reciprocal axes of the conventional cell, and run from Γ up to the wave that doubles the primitive cell. A point with * is interpolated, which is least sure for the lowest branches, and can make a real mode imaginary. Here the interpolation may well make the lowest modes too soft.", "The remaining notes are on the crystal's structure and ground state.", "The magnetic order is undecided, since the lowest states are too close to rank with confidence.", "In its magnetic order, a distortion shifts atoms by up to 0.02 Å, which is averaged out in the structure that is given.", "The ground state leaves out spin–orbit coupling, which is strong on Ru, and can change or remove the moments, and with them the order and any gap."]}, "run_times": {"this_property": ["r²SCAN single point, 108 runs (spin-polarised): from 34 s (15 atoms, 288 k-points) to 7.4 min (45 atoms, 96 k-points) on 16 vCPUs (Intel Xeon), summing to 6.0 h.", "phonopy, phonon spectrum and thermal properties from given force constants (15 atoms): 2 s on 4 vCPUs (AMD EPYC).", "phonopy, phonon density of states from given force constants (15 atoms): 2 s on 4 vCPUs (AMD EPYC).", "phonopy, phonon dispersion from given force constants (15 atoms): 2 s on 4 vCPUs (AMD EPYC).", "Together these used 95 vCPU-hours."]}}